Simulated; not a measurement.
{"series": "Guests in place of Ru at the Σ3 (112)[1-10] symmetric tilt boundary of RuAl (CsCl type)", "what_changes": "the guest", "about": "These values are gathered from the members' own records, and the series may have further members that aren't given here. A pair of members is compared in the methods that have both. The methods disagree on it if two put it in opposite orders, each by more than any stated margin, and it's otherwise too close to tell if one is within that margin. Signs are counted likewise. A percentage is null where the mean size is within the margin. Agreement between methods doesn't show that they're right.", "quantities": [{"quantity": "segregation energy, in eV: the guest's lowest form at the boundary less its lowest in the bulk, so negative where it's bound", "methods_and_checks": [{"for": ["Mg in place of Ru", "S in place of Ru", "Cl in place of Ru", "Ti in place of Ru", "Ni in place of Ru", "Cu in place of Ru", "Zn in place of Ru", "Mo in place of Ru", "Ag in place of Ru", "Ta in place of Ru", "W in place of Ru"], "about": "r²SCAN relaxations, from a learned potential's search, with the other methods as single points on those structures, scaled to their own lattices. They're at 0 K, with one guest in a small periodic cell. A guest is kept to its named sort of site, in the bulk too, though it may prefer another. In our tests on 6 cases in conducting compounds, twice the area moved the lowest segregation energy by 0.03 eV on average (3% of the mean size, and at most 0.05 eV), and the change in the work of separation by 0.02 eV on average (2% of the mean size, and at most 0.03 eV). Harder searches on other potentials found a form over 0.05 eV lower, in the bulk or at the boundary, in 1 of 20 random cases, and on the faces in 1 of 20. The wider cells were of NiAl, RuAl and TiN, the searches were in those, ZrN and TaN, and neither had a silicide or an antisite. Too few measurements could be compared to pass or fail our segregation energies in conducting compounds. Against the only one, a loosely measured free energy in NiAl, r²SCAN bound the guest too strongly, by 438% of the measured size."}, {"for": ["Al in place of Ru", "Si in place of Ru", "P in place of Ru", "Sn in place of Ru"], "about": "r²SCAN relaxations, from a learned potential's search, with the other methods as single points on those structures, scaled to their own lattices. They're at 0 K, with one guest in a small periodic cell. A guest is kept to its named sort of site, in the bulk too, though it may prefer another. In our tests on 6 cases in conducting compounds, twice the area moved the lowest segregation energy by 0.03 eV on average (3% of the mean size, and at most 0.05 eV), and the change in the work of separation by 0.02 eV on average (2% of the mean size, and at most 0.03 eV). Harder searches on other potentials found a form over 0.05 eV lower, in the bulk or at the boundary, in 1 of 20 random cases, and on the faces in 1 of 20. The wider cells were of NiAl, RuAl and TiN, the searches were in those, ZrN and TaN, and neither had a silicide or an antisite. The perfect crystal's energy, from which a segregation energy counts, is corrected to a cell of 432 sites, by r²SCAN's change there, in every method. Too few measurements could be compared to pass or fail our segregation energies in conducting compounds. Against the only one, a loosely measured free energy in NiAl, r²SCAN bound the guest too strongly, by 438% of the measured size."}, {"for": ["Mn in place of Ru", "Co in place of Ru"], "about": "r²SCAN relaxations, from a learned potential's search, with the other methods as single points on those structures, scaled to their own lattices. They're at 0 K, with one guest in a small periodic cell. A guest is kept to its named sort of site, in the bulk too, though it may prefer another. In our tests on 6 cases in conducting compounds, twice the area moved the lowest segregation energy by 0.03 eV on average (3% of the mean size, and at most 0.05 eV), and the change in the work of separation by 0.02 eV on average (2% of the mean size, and at most 0.03 eV). Harder searches on other potentials found a form over 0.05 eV lower, in the bulk or at the boundary, in 1 of 20 random cases, and on the faces in 1 of 20. The wider cells were of NiAl, RuAl and TiN, the searches were in those, ZrN and TaN, and neither had a silicide or an antisite. Too few measurements could be compared to pass or fail our segregation energies in conducting compounds. Against the only one, a loosely measured free energy in NiAl, r²SCAN bound the guest too strongly, by 438% of the measured size."}], "members": [{"member": "Mg in place of Ru", "note": "In r²SCAN, at the boundary, the cell without the guest is magnetic, which may be an artefact.", "r²SCAN": -0.42, "PBEsol": -0.48, "RPBE": -0.43}, {"member": "Al in place of Ru", "note": "In r²SCAN, at the boundary, the cell without the guest is magnetic, which may be an artefact.", "r²SCAN": -0.51, "PBEsol": -0.56, "RPBE": -0.51}, {"member": "Si in place of Ru", "note": "In r²SCAN, at the boundary, the cell without the guest is magnetic, which may be an artefact.", "r²SCAN": -0.74, "PBEsol": -0.78, "RPBE": -0.72}, {"member": "P in place of Ru", "note": "In r²SCAN, at the boundary, the cell without the guest is magnetic, which may be an artefact.", "r²SCAN": -0.93, "PBEsol": -0.97, "RPBE": -0.9}, {"member": "S in place of Ru", "note": "In r²SCAN, at the boundary, the cell without the guest is magnetic, which may be an artefact.", "r²SCAN": -0.97, "PBEsol": -1.0, "RPBE": -0.91}, {"member": "Cl in place of Ru", "note": "In r²SCAN, at the boundary, the cell without the guest is magnetic, which may be an artefact.", "r²SCAN": -0.88, "PBEsol": -0.92, "RPBE": -0.83}, {"member": "Ti in place of Ru", "note": "In r²SCAN, at the boundary, the cell without the guest is magnetic, which may be an artefact.", "r²SCAN": -0.82, "PBEsol": -0.84, "RPBE": -0.76}, {"member": "Mn in place of Ru", "note": "In r²SCAN, at the boundary, the cell without the guest is magnetic, which may be an artefact.", "r²SCAN": -0.29, "PBEsol": -0.3, "RPBE": -0.27}, {"member": "Co in place of Ru", "note": "In r²SCAN, at the boundary, the cell without the guest is magnetic, which may be an artefact.", "r²SCAN": -0.13, "PBEsol": 0.01, "RPBE": -0.01}, {"member": "Ni in place of Ru", "note": "In r²SCAN, at the boundary, the cell without the guest is magnetic, which may be an artefact.", "r²SCAN": 0.0, "PBEsol": -0.02, "RPBE": -0.01}, {"member": "Cu in place of Ru", "note": "In r²SCAN, at the boundary, the cell without the guest is magnetic, which may be an artefact.", "r²SCAN": -0.11, "PBEsol": -0.15, "RPBE": -0.13}, {"member": "Zn in place of Ru", "note": "In r²SCAN, at the boundary, the cell without the guest is magnetic, which may be an artefact.", "r²SCAN": -0.32, "PBEsol": -0.37, "RPBE": -0.34}, {"member": "Mo in place of Ru", "note": "In r²SCAN, at the boundary, the cell without the guest is magnetic, which may be an artefact.", "r²SCAN": -0.69, "PBEsol": -0.69, "RPBE": -0.63}, {"member": "Ag in place of Ru", "note": "In r²SCAN, at the boundary, the cell without the guest is magnetic, which may be an artefact.", "r²SCAN": -0.01, "PBEsol": -0.07, "RPBE": -0.08}, {"member": "Sn in place of Ru", "note": "In r²SCAN, at the boundary, the cell without the guest is magnetic, which may be an artefact.", "r²SCAN": -0.5, "PBEsol": -0.57, "RPBE": -0.52}, {"member": "Ta in place of Ru", "note": "In r²SCAN, at the boundary, the cell without the guest is magnetic, which may be an artefact.", "r²SCAN": -0.72, "PBEsol": -0.74, "RPBE": -0.68}, {"member": "W in place of Ru", "note": "In r²SCAN, at the boundary, the cell without the guest is magnetic, which may be an artefact.", "r²SCAN": -0.7, "PBEsol": -0.72, "RPBE": -0.66}], "agreement": {"margin": 0.05, "PBEsol against r²SCAN": {"on_each_member's_sign": {"agree": 14, "disagree": 0, "too_close_to_tell": 3}, "on_each_pair's_order": {"agree": 122, "disagree": 1, "too_close_to_tell": 13}, "mean_difference": -0.0253, "mean_absolute_difference_as_percent_of_the_mean_size": 8.1, "mean_absolute_difference_in_changes_between_members_as_percent_of_their_mean_size": 10.7}, "RPBE against r²SCAN": {"on_each_member's_sign": {"agree": 14, "disagree": 0, "too_close_to_tell": 3}, "on_each_pair's_order": {"agree": 120, "disagree": 1, "too_close_to_tell": 15}, "mean_difference": 0.0206, "mean_absolute_difference_as_percent_of_the_mean_size": 7.4, "mean_absolute_difference_in_changes_between_members_as_percent_of_their_mean_size": 13.2}}}, {"quantity": "change in the ideal work of separation, in eV for each guest, when the boundary is parted into two free faces, with the guest in its lowest form on or just under either face", "methods_and_checks": [{"for": ["Mg in place of Ru", "Al in place of Ru", "Si in place of Ru", "P in place of Ru", "S in place of Ru", "Cl in place of Ru", "Ti in place of Ru", "Cu in place of Ru", "Zn in place of Ru", "Mo in place of Ru", "Ag in place of Ru", "Sn in place of Ru", "Ta in place of Ru", "W in place of Ru"], "about": "r²SCAN relaxations, from a learned potential's search, with the other methods as single points on those structures, scaled to their own lattices. They're at 0 K, with one guest in a small periodic cell. A guest is kept to its named sort of site, in the bulk too, though it may prefer another. In our tests on 6 cases in conducting compounds, twice the area moved the lowest segregation energy by 0.03 eV on average (3% of the mean size, and at most 0.05 eV), and the change in the work of separation by 0.02 eV on average (2% of the mean size, and at most 0.03 eV). Harder searches on other potentials found a form over 0.05 eV lower, in the bulk or at the boundary, in 1 of 20 random cases, and on the faces in 1 of 20. The wider cells were of NiAl, RuAl and TiN, the searches were in those, ZrN and TaN, and neither had a silicide or an antisite. Too few measurements could be compared to pass or fail our changes to cohesion in conducting compounds. r²SCAN had the right sign for 0 of 2 guests that mechanical tests find to strengthen NiAl's boundaries, or for 2 of 2 with the guest left where the cut finds it. No other compound was checked."}, {"for": ["Mn in place of Ru", "Co in place of Ru"], "about": "r²SCAN relaxations, from a learned potential's search, with the other methods as single points on those structures, scaled to their own lattices. They're at 0 K, with one guest in a small periodic cell. A guest is kept to its named sort of site, in the bulk too, though it may prefer another. In our tests on 6 cases in conducting compounds, twice the area moved the lowest segregation energy by 0.03 eV on average (3% of the mean size, and at most 0.05 eV), and the change in the work of separation by 0.02 eV on average (2% of the mean size, and at most 0.03 eV). Harder searches on other potentials found a form over 0.05 eV lower, in the bulk or at the boundary, in 1 of 20 random cases, and on the faces in 1 of 20. The wider cells were of NiAl, RuAl and TiN, the searches were in those, ZrN and TaN, and neither had a silicide or an antisite. Too few measurements could be compared to pass or fail our changes to cohesion in conducting compounds. r²SCAN had the right sign for 0 of 2 guests that mechanical tests find to strengthen NiAl's boundaries, or for 2 of 2 with the guest left where the cut finds it. No other compound was checked."}], "members": [{"member": "Mg in place of Ru", "note": "In r²SCAN, at the boundary, the cell without the guest is magnetic, which may be an artefact. In r²SCAN, on the faces, the cell without the guest is magnetic, which may be an artefact.", "r²SCAN": -1.87, "PBEsol": -2.18, "RPBE": -1.71}, {"member": "Al in place of Ru", "note": "In r²SCAN, at the boundary, the cell without the guest is magnetic, which may be an artefact. In r²SCAN, on the faces, the cell without the guest is magnetic, which may be an artefact.", "r²SCAN": -1.34, "PBEsol": -1.62, "RPBE": -1.28}, {"member": "Si in place of Ru", "note": "In r²SCAN, at the boundary, the cell without the guest is magnetic, which may be an artefact. In r²SCAN, on the faces, the cell without the guest is magnetic, which may be an artefact.", "r²SCAN": -2.17, "PBEsol": -2.29, "RPBE": -2.05}, {"member": "P in place of Ru", "note": "In r²SCAN, at the boundary, the cell without the guest is magnetic, which may be an artefact. In r²SCAN, on the faces, the cell without the guest is magnetic, which may be an artefact.", "r²SCAN": -3.27, "PBEsol": -3.29, "RPBE": -3.06}, {"member": "S in place of Ru", "note": "In r²SCAN, at the boundary, the cell without the guest is magnetic, which may be an artefact. In r²SCAN, on the faces, the cell without the guest is magnetic, which may be an artefact.", "r²SCAN": -3.25, "PBEsol": -3.11, "RPBE": -3.07}, {"member": "Cl in place of Ru", "note": "In r²SCAN, at the boundary, the cell without the guest is magnetic, which may be an artefact. In r²SCAN, on the faces, the cell without the guest is magnetic, which may be an artefact.", "r²SCAN": -4.9, "PBEsol": -4.61, "RPBE": -4.66}, {"member": "Ti in place of Ru", "note": "In r²SCAN, at the boundary, the cell without the guest is magnetic, which may be an artefact. In r²SCAN, on the faces, the cell without the guest is magnetic, which may be an artefact.", "r²SCAN": -1.39, "PBEsol": -1.65, "RPBE": -1.32}, {"member": "Mn in place of Ru", "note": "In r²SCAN, at the boundary, the cell without the guest is magnetic, which may be an artefact. In r²SCAN, on the faces, the cell without the guest is magnetic, which may be an artefact.", "r²SCAN": -0.82, "PBEsol": -0.78, "RPBE": -0.7}, {"member": "Co in place of Ru", "note": "In r²SCAN, at the boundary, the cell without the guest is magnetic, which may be an artefact. In r²SCAN, on the faces, the cell without the guest is magnetic, which may be an artefact.", "r²SCAN": -0.58, "PBEsol": -0.22, "RPBE": -0.27}, {"member": "Cu in place of Ru", "note": "In r²SCAN, at the boundary, the cell without the guest is magnetic, which may be an artefact. In r²SCAN, on the faces, the cell without the guest is magnetic, which may be an artefact.", "r²SCAN": -0.85, "PBEsol": -0.98, "RPBE": -0.86}, {"member": "Zn in place of Ru", "note": "In r²SCAN, at the boundary, the cell without the guest is magnetic, which may be an artefact. In r²SCAN, on the faces, the cell without the guest is magnetic, which may be an artefact.", "r²SCAN": -1.19, "PBEsol": -1.42, "RPBE": -1.31}, {"member": "Mo in place of Ru", "note": "In r²SCAN, at the boundary, the cell without the guest is magnetic, which may be an artefact. In r²SCAN, on the faces, the cell without the guest is magnetic, which may be an artefact.", "r²SCAN": -0.71, "PBEsol": -0.9, "RPBE": -0.71}, {"member": "Ag in place of Ru", "note": "In r²SCAN, at the boundary, the cell without the guest is magnetic, which may be an artefact. In r²SCAN, on the faces, the cell without the guest is magnetic, which may be an artefact.", "r²SCAN": -1.38, "PBEsol": -1.43, "RPBE": -1.42}, {"member": "Sn in place of Ru", "note": "In r²SCAN, at the boundary, the cell without the guest is magnetic, which may be an artefact. In r²SCAN, on the faces, the cell without the guest is magnetic, which may be an artefact.", "r²SCAN": -2.7, "PBEsol": -2.87, "RPBE": -2.66}, {"member": "Ta in place of Ru", "note": "In r²SCAN, at the boundary, the cell without the guest is magnetic, which may be an artefact. In r²SCAN, on the faces, the cell without the guest is magnetic, which may be an artefact.", "r²SCAN": -0.99, "PBEsol": -1.26, "RPBE": -0.98}, {"member": "W in place of Ru", "note": "In r²SCAN, at the boundary, the cell without the guest is magnetic, which may be an artefact. In r²SCAN, on the faces, the cell without the guest is magnetic, which may be an artefact.", "r²SCAN": -0.57, "PBEsol": -0.8, "RPBE": -0.6}], "agreement": {"margin": 0.05, "PBEsol against r²SCAN": {"on_each_member's_sign": {"agree": 16, "disagree": 0}, "on_each_pair's_order": {"agree": 111, "disagree": 1, "too_close_to_tell": 8}, "mean_difference": -0.0894, "mean_absolute_difference_as_percent_of_the_mean_size": 11.0, "mean_absolute_difference_in_changes_between_members_as_percent_of_their_mean_size": 17.2}, "RPBE against r²SCAN": {"on_each_member's_sign": {"agree": 16, "disagree": 0}, "on_each_pair's_order": {"agree": 111, "disagree": 0, "too_close_to_tell": 9}, "mean_difference": 0.0825, "mean_absolute_difference_as_percent_of_the_mean_size": 6.1, "mean_absolute_difference_in_changes_between_members_as_percent_of_their_mean_size": 10.3}}}]}